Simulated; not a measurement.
{"formula": "Nd4Cu2O7", "space_group": "C2/m", "property": "relaxed structure and formation energy", "method": {"name": "r²SCAN", "program": "our DFT code", "known_error": "On compounds of trivalent lanthanides with 4f in the core in our tests, it missed measured volumes by 1.5% and five formation enthalpies by 0.1 eV per atom on average. Its competing phases and elements may have used one too. Put on one zero, their energies agreed within 0.13 meV per atom in nine of ten, but about one magnetic run in fifty ended in another state."}, "notes": ["A learned potential took the relaxation's first steps, and DFT finished it. No distortion of lower symmetry was looked for, except any that an order of spins or orbitals brings, so the crystal may be unstable against one.", "The hull is built from a list of measured and predicted phases of these elements, in the same method. Most of those were relaxed by a learned potential and then loosely by DFT, which in a few left the potential's cell as it was.", "A label such as Nd1 counts that element's sites, in the structure's order.", "The formation energy is relative to double hcp Nd, fcc Cu and O₂ molecules.", "Our list of phases has no other structure of this formula, so none was compared.", "Nd is calculated as trivalent, with its 4f electrons held in the core, so their moment and levels are left out. Its PAW file is pslibrary's, regenerated with an added f projector that was set by agreement with VASP.", "Holding 4f in the core leaves false steps in formation energy from one lanthanide to the next. In our tests against measurement, and relative to La₂O₃, the sesquioxides in plain r²SCAN are bound too weakly by 0.4 eV for each Pr, 0.25 for Nd and 0.1 for Sm, and too strongly by up to 0.1 for Tb to Er and 0.2 for Tm. Gd's and Lu's, with 4f in the valence, are 0.15 and 0.2 too weak on that scale. The steps are smaller in alloys. The energy above the hull mostly cancels these steps. r²SCAN binds monovalent Cu in oxides too weakly against divalent Cu and the metal, by about 0.1 eV for each Cu atom in our test against measurement. So it makes Cu₂O unstable against CuO and Cu, though the real one is stable. A frozen 4f shell overstates the lanthanides' contraction. In our r²SCAN tests against measured cells, insulators' volumes were typically 2% too large with Pr or Nd and 1 to 2% too small with Dy to Tm, against 0.5% too large with Y, La or Lu.", "r²SCAN puts Cu's and Ag's filled d levels too high, so such a compound's gap is typically 0.8 to 1.5 eV too narrow, and can close."], "values": {"formation_energy_eV_per_atom": -2.875, "energy_above_hull_meV_per_atom": 38, "band_gap_eV": 1.94, "gap_is_direct": false, "least_direct_gap_eV": 2.48, "density_g_per_cm3": 7.04, "volume_Å3_per_atom": 14.81, "magnetic_order_without_4f_moments": "none", "dimensions_of_bonding": 3, "is_polar": false, "nearest_neighbours_Å": {"Cu–O": 1.81, "Nd–O": 2.31}, "neighbours": {"Nd1": "7 O at 2.33 to 2.78 Å and 2 Cu at 3.36 Å", "Nd2": "7 O at 2.31 to 2.66 Å and 4 Cu (2 at 3.25 and 2 at 3.38 Å)", "Cu1": "4 O (2 at 1.89 and 2 at 2.44 Å, the nearest two 180° apart) and 8 Nd (4 at 3.25 and 4 at 3.36 Å)", "Cu2": "2 O at 1.81 Å (180° apart) and 8 Nd (4 at 3.38 and 4 at 3.47 Å)", "O1": "2 Cu at 1.89 Å (180° apart) and 4 Nd (2 at 2.65 and 2 at 2.78 Å)", "O2": "2 Cu at 1.81 and 2.44 Å and 4 Nd (2 at 2.63 and 2 at 2.66 Å)", "O3": "4 Nd (2 at 2.31, 1 at 2.33 and 1 at 2.35 Å)", "O4": "4 Nd (2 at 2.35, 1 at 2.37 and 1 at 2.41 Å)"}, "shortest_distances_of_other_pairs_Å": {"Nd–Nd": 3.62, "Cu–Cu": 3.77}, "lowest_mixture_of_other_formulas": [{"formula": "Nd2CuO4", "space_group": "I4/mmm", "share_of_atoms": 0.538, "formation_energy_eV_per_atom": -2.826, "structure_is_from": "the Materials Project"}, {"formula": "Nd2O3", "space_group": "Ia-3", "share_of_atoms": 0.385, "formation_energy_eV_per_atom": -3.616, "structure_is_from": "the Materials Project"}, {"formula": "Cu", "share_of_atoms": 0.077}], "energy_above_that_mixture_meV_per_atom": 38}, "structure": {"cell": {"a": 12.765, "b": 3.772, "c": 8.484, "beta": 109.48}, "sites": [["Nd", "4i", 0.3421, 0, 0.6812], ["Nd", "4i", 0.3573, 0, 0.1667], ["Cu", "2a", 0, 0, 0], ["Cu", "2c", 0, 0, 0.5], ["O", "2b", 0, 0.5, 0], ["O", "4i", 0.0093, 0, 0.292], ["O", "4i", 0.2534, 0, 0.8805], ["O", "4i", 0.2747, 0, 0.3846]], "relaxed_in": "r²SCAN", "before_relaxation": {"source": "a calculated one from the Materials Project", "space_group": "C2/m", "cell": {"a": 12.816, "b": 3.798, "c": 8.529, "beta": 109.44}, "sites": [["Nd", "4i", 0.3407, 0, 0.6808], ["Nd", "4i", 0.3574, 0, 0.1661], ["Cu", "2a", 0, 0, 0], ["Cu", "2c", 0, 0, 0.5], ["O", "2b", 0, 0.5, 0], ["O", "4i", 0.0103, 0, 0.2911], ["O", "4i", 0.2521, 0, 0.8801], ["O", "4i", 0.2751, 0, 0.3847]]}}, "notes_on_the_results": {"notes": ["Through its 7 O, each Nd shares a face with 1 Nd, edges with 7 Nd and 2 Cu, and corners with 4 Nd and 2 Cu. Through its 4 O, Cu1 shares edges with 8 Nd, and corners with 4 Cu (Cu–O–Cu 174 to 180°). Through its 2 O, Cu2 shares corners with 8 Nd and 2 Cu (Cu–O–Cu 174°).", "The relaxed crystal is itself among the listed phases, one from the Materials Project, and the Materials Project or the COD lists a sample in its space group.", "No moments survive from a start with parallel spins.", "The band gap is indirect, from the zone-boundary point k = (0.5, 0.5, −0.5) to Γ. The least direct gap lies at a point near k = (0.02, 0.45, 0.47). Here k is in the reciprocal axes of the conventional cell."]}, "run_times": {"relaxation_and_ground_state": ["The learned potential PET-OMat, first guess at the structure, which DFT may not use (13 atoms): 6 s on 4 vCPUs (AMD EPYC).", "Our DFT code, r²SCAN single point, 2 runs (13 atoms): 11 s (60 k-points, spin-polarised) and 12 s (225 k-points) on 4 vCPUs (AMD EPYC).", "Our DFT code, r²SCAN relaxation (13 atoms, 60 k-points, 5 steps): 6 s on 16 vCPUs (AMD EPYC).", "Our DFT code, r²SCAN single point with band energies (13 atoms, 60 k-points, bands at 87 k-points): 7 s on 16 vCPUs (AMD EPYC).", "Our DFT code, r²SCAN single point with band energies, 2 runs (13 atoms, 60 k-points): 7 s (bands at 35 k-points) and 7 s (bands at 15 k-points) on 4 vCPUs (AMD EPYC).", "Together these used 6.3 vCPU-minutes."]}}